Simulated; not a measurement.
{"formula": "RbCd4As3", "space_group": "R-3m", "property": "quasiparticle band gap", "method": {"name": "G₀W₀ from HSE06, without phonons or spin–orbit coupling", "program": "dft", "known_error": "In our tests on six crystals whose gaps in r²SCAN are too narrow to start from, G₀W₀ from HSE06 without spin–orbit coupling was 0.1 to 0.5 eV wider than the measured gap."}, "notes": ["The remaining notes are on the crystal's structure and ground state.", "A real form can lie above another if it is made at high pressure or temperature. DFT can also misrank two forms, as r²SCAN puts rutile above anatase, and hcp Co above bcc."], "caution": "The crystal's structure or ground state is in some doubt; see the notes after the results.", "structure": {"cell": {"a": 4.483, "c": 36.836}, "sites": [["Rb", "3a", 0, 0, 0], ["Cd", "6c", 0, 0, 0.1976], ["Cd", "6c", 0, 0, 0.4134], ["As", "3b", 0, 0, 0.5], ["As", "6c", 0, 0, 0.2695]], "relaxed_in": "r²SCAN+rVV10", "starting_structure": "a measured one from the Crystallography Open Database"}, "values": {"band_gap_eV": null}, "ground_state": {"method": "r²SCAN+rVV10", "program": "dft", "energy_above_hull_meV_per_atom": 6, "band_gap_eV": 0.0, "magnetic_order": "none"}, "notes_on_the_results": {"notes": ["G₀W₀ gives no result, since HSE06 leaves this crystal with no gap, or one under 0.1 eV, and so would screen it as a metal. It counts as no value, but on 64 k-points and with nothing extrapolated, the gap was 0.07 eV at the start and 0.01 in G₀W₀.", "The remaining notes are on the crystal's structure and ground state.", "The crystal lies 6 meV per atom above another structure of this formula, one from our own calculations in space group Cmcm.", "The ground state's bands, in r²SCAN+rVV10, touch or overlap only slightly, and that functional can close a real gap."]}, "run_times": {"this_property": ["G₀W₀@HSE06 quasiparticle energies with their ground state, 2 runs (8 atoms, 552 bands, 100 eV screening cutoff): 34 s (32 k-points) and 40 s (64 k-points) on 16 vCPUs."]}}